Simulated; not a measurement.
{"formula": "In2Ge2O7", "space_group": "Fd-3m", "property": "point defect", "of": {"defect": "O vacancy", "site": ["O", "48f", 0.4214, 0.125, 0.125]}, "method": {"name": "HSE06 supercell at one k-point, with the atoms held where r²SCAN left them after a search in PBEsol, and corrected for its size", "program": "VASP 6.6.1, with our DFT code for the band gap and the permittivities, and pydefect 0.10.1 for the correction", "known_error": "Seven anion vacancies' levels were 0.5 eV from measured ones on average."}, "notes": ["The remaining notes are on the crystal's structure and ground state.", "The gap of an oxide of Zn, Cd, In or tetravalent Sn in r²SCAN is often half the real one."], "caution": "Some of these results are doubtful; see the notes after them.", "values": {"host_band_gap_eV": 3.09, "stable_charges": [2, 1, 0], "further_charges_may_be_stable": true, "transition_levels": [{"charges": "+2/+1", "above_valence_band_eV": 3.06, "below_conduction_band_eV": 0.03, "kind": "shallow donor"}, {"charges": "+1/0", "above_valence_band_eV": 3.09, "below_conduction_band_eV": 0.0, "kind": "shallow donor"}]}, "structure": {"origin_choice": 2, "cell": {"a": 9.738}, "sites": [["In", "16c", 0, 0, 0], ["Ge", "16d", 0.5, 0.5, 0.5], ["O", "8a", 0.125, 0.125, 0.125], ["O", "48f", 0.4214, 0.125, 0.125]], "relaxed_in": "r²SCAN", "starting_structure": "a calculated one from the Materials Project"}, "ground_state": {"method": "r²SCAN", "program": "our DFT code", "energy_above_hull_meV_per_atom": 0, "magnetic_order": "none"}, "notes_on_the_results": {"notes": ["Charges from +2 to 0 were calculated, in a supercell of 88 atoms whose images lie 9.7 Å apart. There, at one mean-value k-point, away from Γ, VASP relaxed eight defect structures with PBEsol, and then, with r²SCAN, the best at each charge that the defect held. A relaxation stops, often at its first step in the second functional, once it is predicted to gain under 4 meV more in the first or 8 meV in the second, and that gain is counted. One that runs out of steps may have up to 50 meV left. The size correction (after Kumagai and Oba) uses a static permittivity of 19.8. Of two sites it is on the one that is lowest at a charge of +2, by 2.70 eV in PBEsol. Its other charges were started only there, and on another site its levels may differ.", "VASP then ran HSE06 on three of the defect's structures and on the perfect cell, with the atoms held. Those are the states that were stable in r²SCAN or might become so, and the hybrid hasn't tested any other charge. The valence-band top is the perfect cell's highest level, moved by r²SCAN's step from its k-point to the true top, and the gap of 3.1 eV is HSE06's by our DFT code.", "As the Fermi level rises through the gap, the defect's charge goes from +2 to +1, then 0. (+2/+1) is shallow: no deeper state of its electron was found, and a hydrogen-like model with a calculated band mass of 0.23 free-electron masses binds it by roughly 0.032 eV. (+1/0) is shallow: no deeper state of its electron was found, and a hydrogen-like model with a calculated band mass of 0.23 free-electron masses binds it by under 0.01 eV. No negative state was found to be stable in the gap.", "Counting from the valence-band top, the study from r²SCAN's energies, in the same gap, has (+2/+1) shallow, about 0.032 eV from the conduction-band bottom by a hydrogen-like model; (+1/0) shallow, under 0.01 eV from the conduction-band bottom by a hydrogen-like model.", "At a charge of +2, its 2 nearest Ge (at first 1.88 Å away) move about 0.2 Å outwards.", "No run was made at a negative charge, since the search stops where PBEsol shows no level of the defect's own for more electrons, so such a state isn't ruled out.", "A shallow level's depth isn't the hybrid's own, since the model takes its mass and permittivity from the study in r²SCAN. HSE06 often makes so wide a gap too narrow, by a few tenths of an eV or, in the widest, by over 2 eV, so levels may lie further from one edge or both than is given, and one just inside the true gap may be missed."]}, "run_times": {"this_property": ["Our DFT code, r²SCAN single point (22 atoms, 4×4×4 k-mesh): 5 s on 4 vCPUs (AMD EPYC 9R45).", "Our DFT code, HSE06 single point with band energies (22 atoms, 4×4×4 k-mesh, bands at 1 k-point): 37 s on 16 vCPUs (AMD EPYC).", "Our DFT code, r²SCAN single point with band energies (22 atoms, 5×5×5 k-mesh, bands at 4 k-points): 7 s on 4 vCPUs (AMD EPYC 9R45).", "Our DFT code, r²SCAN DFPT Γ-point phonons, permittivity and Born charges with their ground state (22 atoms, 4×4×4 k-mesh, further k-points of its own for the field's response): 2.2 min on 4 vCPUs (Intel Xeon).", "pydefect, finite-size charge corrections, 12 runs: 2 to 3 s each on 4 vCPUs, summing to 27 s.", "Its runs, timed or not, include those on the perfect crystal, and the semilocal search for the defect's structures."]}}